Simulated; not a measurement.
{"formula": "NbMoAl6", "space_group": "P4/mmm", "property": "magnetic ground state among collinear orders", "method": {"name": "r²SCAN", "program": "dft", "known_error": "On metals with no moment on V to Ni or in an f shell in our tests, it told rightly whether a magnet has a net moment or is an antiferromagnet in 4 of 7, gave moments to 7 of 18 that have no magnetic order, and made weak magnets' moments several times too large. Its competing phases and elements may have used any of our builds. Put on one zero, their energies agreed within 0.13 meV per atom in nine of ten, but about one magnetic run in fifty ended in another state."}, "notes": ["The moments are spins alone, and a site's is that within a sphere whose radius is about 0.4 of its atom's shortest bond.", "r²SCAN can give a metal moments that are too large, or that the real one lacks, and can choose the wrong order."], "caution": "Some of these results are doubtful; see the notes after them.", "values": {"magnetic_order": "antiferromagnetic", "kind_of_order_is_decided_in_this_method": true, "net_moment_μB_per_formula_unit": 0.0, "site_moments_μB": {"Mo": [0.57, -0.57]}, "list_of_orders": [{"order": "the ground state's order (spins opposed in half of the Mo–Mo pairs at 3.82 Å and all at 8.41 Å)", "energy_meV_per_magnetic_atom": -5.2}, {"order": "spins opposed in half of the Mo–Mo pairs at 3.82 Å and none at 8.41 Å", "energy_meV_per_magnetic_atom": -4.0}, {"order": "spins opposed in none of the Mo–Mo pairs at 3.82 Å and all at 8.41 Å", "energy_meV_per_magnetic_atom": -0.8}, {"order": "spins opposed in half of the Mo–Mo pairs at 3.82 Å and half at 8.41 Å", "energy_meV_per_magnetic_atom": -0.5}, {"order": "parallel spins", "energy_meV_per_magnetic_atom": 0}, {"order": "spins opposed in all of the Mo–Mo pairs at 3.82 Å and all at 8.41 Å (0.3 μB on Mo)", "energy_meV_per_magnetic_atom": 4.8}]}, "structure": {"cell": {"a": 3.823, "c": 8.415}, "sites": [["Nb", "1a", 0, 0, 0], ["Mo", "1d", 0.5, 0.5, 0.5], ["Al", "1b", 0, 0, 0.5], ["Al", "1c", 0.5, 0.5, 0], ["Al", "4i", 0, 0.5, 0.2546]], "relaxed_in": "r²SCAN", "starting_structure": "a calculated one from the Materials Project"}, "ground_state": {"method": "r²SCAN", "program": "dft", "energy_above_hull_meV_per_atom": 20}, "notes_on_the_results": {"notes": ["By their coarse meshes of k-points, the list's energies can be several meV off.", "Spins are opposed in half of the Mo–Mo pairs at 3.82 Å and in all at 5.41 Å. The spins form alternating (101) layers, 3.5 Å apart.", "This is the lowest state found from eight collinear starts. The list's distances and energies, per Mo, are from rougher runs with fewer k-points, on the structure to which parallel spins first relaxed. With the two compared states relaxed and with the full k-points, this state lies 19.8 meV per Mo below parallel spins. The list leaves out further states, from +9.8 up.", "Parallel spins gain 11.5 meV per Mo by a distortion that changes the crystal's symmetry, to which an opposed order led, and the comparison allows for that.", "In its magnetic order, a distortion strains the crystal by up to 1.7%, which is averaged out in the structure that is given."]}}